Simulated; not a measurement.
{"formula": "YIn3Se6", "space_group": "P2_1/m", "property": "band gap under pressure", "method": {"name": "r²SCAN+rVV10, from cells of slightly less and more volume with the shape and atoms relaxed, at 0 K", "program": "dft", "known_error": "In our tests of r²SCAN on nine mostly stiff crystals without moments, the gap's dE/d ln V was on average 1.0 eV from the measured one and its dE/dP 7 meV per GPa, though a soft crystal's error per GPa can be many times that."}, "caution": "The crystal's structure or ground state is in some doubt; see the notes after the results.", "values": {"gap_slope_with_pressure_meV_per_GPa": 73.0, "gap_slope_with_log_volume_eV": -4.47, "least_direct_gap_slope_with_log_volume_eV": -4.3, "hydrostatic_bulk_modulus_GPa": 61.2}, "structure": {"cell": {"a": 11.321, "b": 4.01, "c": 11.721, "beta": 112.03}, "sites": [["Y", "2e", 0.2029, 0.25, 0.0496], ["In", "2e", 0.3339, 0.25, 0.4393], ["In", "2e", 0.5966, 0.25, 0.1698], ["In", "2e", 0.9779, 0.25, 0.7046], ["Se", "2e", 0.1057, 0.25, 0.4561], ["Se", "2e", 0.237, 0.25, 0.7974], ["Se", "2e", 0.5608, 0.25, 0.3949], ["Se", "2e", 0.5906, 0.25, 0.93], ["Se", "2e", 0.759, 0.25, 0.7464], ["Se", "2e", 0.9654, 0.25, 0.1012]], "relaxed_in": "r²SCAN+rVV10", "starting_structure": "a calculated one from the Alexandria database"}, "ground_state": {"method": "r²SCAN+rVV10", "program": "dft", "energy_above_hull_meV_per_atom": 26, "band_gap_eV": 0.72, "magnetic_order": "none"}, "notes_on_the_results": {"notes": ["With 2% less and more volume (steps of 0.02 in ln V), and the shape and atoms relaxed, the pressure changes by +1.30 and −1.15 GPa, which is a bulk modulus of 61.2 GPa. Each 1% of volume changes a by 0.21%, b by 0.31% and c by 0.47%, and the angles too.", "The r²SCAN+rVV10 gap changes by +92 meV when squeezed and by −87 meV when stretched, so dE/d ln V is −4.47 eV and dE/dP is 73.0 meV per GPa.", "The least direct gap changes by +89 meV when squeezed and by −83 meV when stretched, so its dE/d ln V is −4.30 eV and its dE/dP is 70.3 meV per GPa.", "The remaining notes are on the crystal's structure and ground state.", "At its size, the gap in r²SCAN+rVV10 is typically 20 to 40% too narrow, by our tests, and can be under half the real one."]}, "run_times": {"this_property": ["r²SCAN+rVV10 relaxation in a fixed cell, 7 runs (20 atoms, 84 k-points): from 51 s (4 steps) to 98 s (5 steps) on 16 vCPUs (Intel Xeon), summing to 8.0 min.", "r²SCAN+rVV10 single point with band energies, 3 runs (20 atoms, 48 k-points, bands at 34 k-points): 15 to 24 s each on 16 vCPUs (Intel Xeon), summing to 56 s.", "Together these used 2.4 vCPU-hours."]}}